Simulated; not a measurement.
{"molecule": "ScCl2Br", "what": "The cross section and rate for the ionisation of bromodichloroscandium by electrons, with its polarisability, in the gas", "formula": "BrCl2Sc", "about": "Each species is calculated as one molecule in vacuum, in its lowest form found. Molecules are chosen to fill series, and some have never been made.", "series": ["The ions of MCl2Br, in the gas", "The ions of ScCl2X, in the gas", "The ions of ScCl₃₋ₙBrₙ, in the gas"], "method": {"structure": "The lowest form found of the neutral, a singlet, from starts that the learned potential OrbMol-v2 proposed. It was relaxed in ωB97X-D3(BJ), in PySCF.", "cross_section": "The binary-encounter-Bethe (BEB) model of Kim and Rudd (Phys. Rev. A 50, 3954), a formula with no fitted constant, on the binding and kinetic energies of Hartree–Fock orbitals from PySCF 2.15.1. Those are in def2-TZVP. The level with the largest share (94%) of the orbital that ωB97X-D3(BJ)'s ion lacks is moved to ωB97M-V's vertical ionisation energy, as is any that lies above that, and the others keep Hartree–Fock's energies, which are often too deep. The rates depend strongly on those levels, so they're rougher than the peak. It's the total over all the ions that a collision gives, but leaves out excitation followed by autoionisation. Orbitals of like energies are listed together. Atoms beyond Ne have that basis uncontracted, and SBKJC core potentials, after Huo and Kim (Chem. Phys. Lett. 319, 576). Ionisation from those cores is left out.", "on_G₀W₀'s_levels": "The same sum, on ωB97X-D3(BJ)'s orbitals in that basis, with their binding energies from PySCF's G₀W₀ (density-fitted, by analytic continuation), and with no level moved. Each estimates a band of the photoelectron spectrum, without spin–orbit coupling, though beyond about 20 eV a real band often breaks up into satellites. Levels that DFT puts deeper than 40 eV only keep DFT's energies, and are marked so. A level's make-up is Löwdin's, in the free atoms' orbitals.", "dipole_and_polarisability": "ωB97M-V without its VV10 term, in PySCF, with all electrons in x2c-TZVPPall and diffuse functions. The polarisability is the electronic part alone, from the dipole in small static fields."}, "checks_against_measurements": ["On 1 measured peak cross section of a transition metal's compound, BEB on Hartree–Fock's levels is off by 0.30 Å² (2.0%), but that is too few to judge. BEB on G₀W₀'s levels is off by 9.7%.", "The rates, and the cross sections away from the peak, aren't checked.", "On 23 measured first photoelectron bands of transition metals' compounds (mostly closed shells), G₀W₀ is off by a mean of 0.25 eV (2.6%) and at most 0.7 eV, which passes the limit of 5% that was set beforehand. Their deeper levels aren't checked.", "On 16 measured polarisabilities (of hydrides, halides, three metallocenes and OsO4), ωB97M-V is off by a mean of 0.31 Å³ (3.6%), which passes the limit of 6% that was set beforehand, as do its trends. It had no case like this one, so this counts as unchecked."], "vertical_ionisation_energy_eV": {"ωB97M-V": 11.02, "PBE0-D3(BJ)": 10.74, "r²SCAN-D4": 10.53, "B2GP-PLYP-D3(BJ)": 11.04, "CCSD(T)": 11.12}, "Hartree–Fock_orbitals_[binding_eV,kinetic_eV,electrons]": [[11.7, 18.4, 2, "moved to the ionisation energy"], [11.9, 17.5, 2], [12.9, 22.1, 6], [13.2, 22.7, 4], [13.8, 28.0, 2], [14.4, 24.4, 2], [27.8, 14.3, 2], [29.2, 15.8, 4], [46.9, 57.0, 6], [74.6, 32.6, 2]], "BEB_cross_section_Å²": {"12 eV": 0.149, "15 eV": 1.86, "20 eV": 5.39, "30 eV": 9.51, "50 eV": 12.5, "70 eV": 13.0, "100 eV": 12.4, "200 eV": 9.56, "500 eV": 5.49, "1000 eV": 3.3}, "its_peak": {"eV": 68, "Å²": 13.0}, "BEB_rate_coefficient_for_Maxwellian_electrons_m³_per_s": {"kT = 2 eV": {"value": 2.4e-16, "with_the_methods'_highest_and_lowest_ionisation_energies": [2.3e-16, 2.7e-16]}, "kT = 3 eV": {"value": 2.4e-15, "with_the_methods'_highest_and_lowest_ionisation_energies": [2.4e-15, 2.6e-15]}, "kT = 5 eV": {"value": 1.8e-14, "with_the_methods'_highest_and_lowest_ionisation_energies": [1.8e-14, 1.8e-14]}, "kT = 10 eV": {"value": 9.4e-14, "with_the_methods'_highest_and_lowest_ionisation_energies": [9.4e-14, 9.7e-14]}}, "on_G₀W₀'s_levels": {"G₀W₀_levels_[binding_eV,kinetic_eV,electrons,make-up]": [[11.2, 18.8, 4, "84% Br 4p"], [12.0, 22.8, 2, "62% Br 4p, 34% Cl 3p"], [12.2, 22.5, 4, "88% Cl 3p"], [12.4, 24.2, 4, "74% Cl 3p"], [12.9, 29.8, 2, "85% Cl 3p"], [13.4, 25.3, 2, "80% Cl 3p"], [23.6, 14.7, 2, "89% Br 4s"], [24.5, 15.9, 4, "88% Cl 3s"], [41.1, 56.4, 6, "99% Sc 3p", "DFT's"], [64.0, 32.3, 2, "99% Sc 3s", "DFT's"]], "BEB_cross_section_Å²": {"12 eV": 0.196, "15 eV": 2.57, "20 eV": 6.32, "30 eV": 10.8, "50 eV": 14.0, "70 eV": 14.4, "100 eV": 13.7, "200 eV": 10.5, "500 eV": 5.99, "1000 eV": 3.59}, "its_peak": {"eV": 66, "Å²": 14.4}, "BEB_rate_coefficient_for_Maxwellian_electrons_m³_per_s": {"kT = 2 eV": 3.2e-16, "kT = 3 eV": 3.1e-15, "kT = 5 eV": 2.1e-14, "kT = 10 eV": 1.1e-13}, "agreement": "Its first level, at 11.14 eV, is 1% above ωB97M-V's vertical ionisation energy without its spin–orbit shift. Its peak is 11% above that on Hartree–Fock's levels, and its rate at kT = 3 eV is 27% above theirs."}, "in_ωB97M-V": {"dipole_moment_D": 0.03, "mean_polarisability_Å³": 12.4}, "atoms_in_ωB97X-D3(BJ)_Å": "Sc 0.000 0.000 0.000; Cl -0.482 -0.129 -2.209; Cl 1.624 1.407 0.715; Br -1.213 -1.360 1.588", "run_times": ["ωB97X-D3(BJ) relaxations of a neutral species, with its vibrations, and its single points in four functionals and with spin–orbit coupling, and its ions at that structure, its Hartree–Fock orbitals and its dipole in small fields, in PySCF (4 atoms): 410 s on 4 vCPUs (AMD EPYC).", "ωB97X-D3(BJ) single points of a neutral and its cation, with the neutral's Hartree–Fock orbitals and G0W0 levels, in PySCF (4 atoms): 71 s on 4 vCPUs (Intel Xeon)."]}